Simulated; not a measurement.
{"reaction": "Hf(OH)(OMe)3 → Hf(OMe)3 + OH", "what": "Loss of OH from hydroxotrimethoxohafnium as a radical, in the gas", "ligands": {"OH": "hydroxo", "OMe": "methoxo"}, "about": "Each species is calculated as one uncharged molecule in vacuum, in its lowest form found, whatever its form in a real solid, liquid or vapour. Molecules are chosen to fill series, and some have never been made.", "series": ["Loss of OH from M(OH)(OMe)3 as a radical, in the gas", "Loss of X from Hf(OMe)3X as a radical, in the gas", "Loss of OH from Hf(OH)Z3 as a radical, in the gas"], "method": {"program": "The DFT code, in Gaussian basis sets, with all electrons and scalar relativity (X2C).", "structures": "Shapes, conformers and spins were searched with the learned potential OrbMol-v2. The lowest few of each spin were then relaxed in PBE0-D3(BJ), which also gave the harmonic vibrations. That used x2c-TZVPPall on C and H, and the energies' basis on other atoms.", "energies": "Single points on those structures, each with a search for lower electronic states, in x2c-TZVPPall (quadruple zeta from K on) with added diffuse functions, and with no counterpoise correction. Open shells are unrestricted, and so is a singlet where that lowers it. Each species has the spin that is lowest in ωB97M-V, which is the main method. ωB97M(2) is a double hybrid. Its second-order term can fail badly for a partly filled d shell, above all in the first row.", "CCSD(T)": "On restricted Hartree–Fock orbitals, in x2c-TZVPPall, plus MP2's change on going to x2c-QZVPPall with added diffuse functions. Hf to Hg instead have cc-pwCVTZ-PP and cc-pwCVQZ-PP, with core potentials. The valence is correlated, with any shells just under it, and the rest is frozen. It isn't extrapolated to a complete basis.", "thermal_terms": "An ideal gas at 1 bar, of rigid rotors with PBE0-D3(BJ)'s unscaled harmonic vibrations. The entropy of modes under about 100 cm⁻¹ is damped by Grimme's formula. Only one conformer counts, so entropies and free energies of floppy molecules are rough. All the methods share these terms, and the spin–orbit shift.", "charges_and_bond_orders": "Intrinsic charges and spin populations come from the DFT code's own form of intrinsic atomic orbitals, and bond orders are Wiberg–Mayer indices in similar orbitals.", "spin_orbit_coupling": "Its shift is that of self-consistent two-component PBE0, in a triple-zeta basis with spin–orbit core potentials on heavy atoms. A light degenerate radical has its first-order lowering instead, and a free F, Cl or Br atom has its hydride's shift plus that lowering (an atom's from the DFT code's built-in PBE atom)."}, "check_against_measurements": "This reaction counts as unchecked, as the check had too few cases like it. On 30 measured transition metals' bond enthalpies (nearly all to F, Cl or methyl, and none of them to Zr or Hf), ωB97M-V is off by a mean of 18 kJ/mol (4.8%), and passes the marks that were set beforehand.", "check_of_the_search": "Of 139 random reactions that were searched again, with 2.5 times the effort and other random starts, 0 of 263 species and 2 of 32 saddles came out over 4 kJ/mol lower. The largest fall in a barrier was 41 kJ/mol (13%). The reaction enthalpies moved by a mean of 0.1 kJ/mol (0.04%). That leaves out 1 whose repeat hadn't ended.", "products_less_reactants": {"enthalpy_at_298_K_kJ_per_mol": {"ωB97M-V": 537.9, "PBE0-D3(BJ)": 518.7, "r²SCAN-D4": 520.1, "ωB97M(2)": 534.7, "CCSD(T)": 540.7}, "agreement": "The 5 values agree on its sign. They span 22 kJ/mol, or 4% of ωB97M-V's.", "its_parts_kJ_per_mol": {"ωB97M-V electronic energy": 545.8, "spin–orbit shift": -0.9, "PBE0-D3(BJ) zero-point energy": -9.1, "heating to 298 K": 2.2}, "PBE0-D3(BJ)_entropy_at_298_K_J_per_mol_K": 142, "ωB97M-V_Gibbs_energy_at_1_bar_kJ_per_mol": {"298 K": 495, "500 K": 465, "700 K": 434}, "D3(BJ)_dispersion's_part_of_PBE0's_value_kJ_per_mol": 4.6}, "the_broken_bond_in_PBE0-D3(BJ)": {"ligand": "OH", "distances_Å": {"Hf–O": 1.934}, "bond_order": 0.96, "relaxed_force_constant_N_per_m": 250, "ligand's_intrinsic_charge_e": -0.43, "ligand's_Bader_charge_e": -0.69, "electronic_energy_to_part_the_unrelaxed_fragments_kJ_per_mol": 551, "their_relaxation_afterwards_kJ_per_mol": {"the rest": -24, "the ligand": -1}}, "ceilings_on_the_rate": {"method": "A rough ceiling, as no path was searched: the equilibrium constant, times the rate at which the two products would rejoin if every collision of hard spheres 5 Å across did so, and at most kT/h. A barrier to rejoining, a change of spin or the need to line up makes the real rate lower, perhaps by powers of ten. It's the forward rate alone, in the high-pressure limit, so a small molecule at a reactor's pressure can be far slower, and a surface far faster. The rates aren't checked against measurements, and an error of 10 kJ/mol changes one 8-fold at 300 °C. The methods share their entropies, whose error can be tenfold too, and isn't in the spread.", "200 °C": {"log10_of_the_rate_per_s": {"ωB97M-V": -41.8, "PBE0-D3(BJ)": -39.6, "r²SCAN-D4": -39.8, "ωB97M(2)": -41.4, "CCSD(T)": -42.1}, "spread_across_methods_in_powers_of_ten": 2.4, "in_ωB97M-V": {"set_by": "the products' parting", "ΔH_kJ_per_mol": 537, "log10_of_the_prefactor_of_exp(−ΔH/RT)_per_s": 17.5}}, "300 °C": {"log10_of_the_rate_per_s": {"ωB97M-V": -31.4, "PBE0-D3(BJ)": -29.6, "r²SCAN-D4": -29.8, "ωB97M(2)": -31.1, "CCSD(T)": -31.6}, "spread_across_methods_in_powers_of_ten": 2.0, "in_ωB97M-V": {"set_by": "the products' parting", "ΔH_kJ_per_mol": 536, "log10_of_the_prefactor_of_exp(−ΔH/RT)_per_s": 17.4}}, "400 °C": {"log10_of_the_rate_per_s": {"ωB97M-V": -24.1, "PBE0-D3(BJ)": -22.6, "r²SCAN-D4": -22.7, "ωB97M(2)": -23.8, "CCSD(T)": -24.3}, "spread_across_methods_in_powers_of_ten": 1.7, "in_ωB97M-V": {"set_by": "the products' parting", "ΔH_kJ_per_mol": 535, "log10_of_the_prefactor_of_exp(−ΔH/RT)_per_s": 17.4}}}, "species": [{"species": "Hf(OH)(OMe)3", "name": "hydroxotrimethoxohafnium", "formula": "C3H10HfO4", "spin": "singlet", "starts_relaxed": {"by the learned potential": 32, "by DFT, until clearly higher": 1}, "in_PBE0-D3(BJ)": {"bonds_to_the_centre": [{"ligand": "OH", "count": 1, "distances_Å": {"Hf–O": 1.934}, "bond_order": 0.96, "relaxed_force_constant_N_per_m": 250, "ligand's_intrinsic_charge_e": -0.43}, {"ligand": "OMe", "count": 3, "distances_Å": {"Hf–O": 1.913}, "bond_order": 0.97, "relaxed_force_constant_N_per_m": 408, "ligand's_intrinsic_charge_e": -0.39}], "angles_degrees": {"O–Hf–O": [108, 109, 110]}, "centre's_charge_e": {"intrinsic": 1.6, "Bader": 2.7}, "dipole_moment_D": 0.73, "highest_filled_level_eV": -7.57, "orbital_gap_eV": 7.24, "zero_point_energy_kJ_per_mol": 356.3, "entropy_at_298_K_J_per_mol_K": 524, "strongest_harmonic_infrared_bands_[cm⁻¹,km/mol]": [[492, 198], [1228, 1384], [3004, 366], [3070, 239], [4034, 176]], "atoms_Å": "Hf 0.000 0.000 0.000; O -0.523 0.358 -1.827; H -1.144 0.663 -2.478; C -1.215 -2.911 0.960; O -0.721 -1.680 0.563; H -1.836 -2.809 1.856; H -1.828 -3.357 0.170; H -0.398 -3.603 1.189; C 3.294 -0.101 0.097; O 1.911 -0.054 0.078; H 3.646 -1.055 0.505; H 3.703 0.705 0.716; H 3.701 0.007 -0.915; C -1.077 2.315 2.081; O -0.664 1.371 1.156; H -1.603 1.840 2.915; H -0.220 2.864 2.487; H -1.755 3.039 1.618"}}, {"species": "Hf(OMe)3", "name": "trimethoxohafnium", "formula": "C3H9HfO3", "spin": "doublet", "⟨S²⟩_in_ωB97M-V": 0.751, "starts_relaxed": {"by the learned potential": 32, "by DFT, until clearly higher": 1}, "in_PBE0-D3(BJ)": {"bonds_to_the_centre": [{"ligand": "OMe", "count": 3, "distances_Å": {"Hf–O": 1.909}, "bond_order": 1.01, "relaxed_force_constant_N_per_m": 411, "ligand's_intrinsic_charge_e": -0.38}], "angles_degrees": {"O–Hf–O": [120]}, "centre's_charge_e": {"intrinsic": 1.15, "Bader": 2.07}, "centre's_intrinsic_spin_population": 1.04, "dipole_moment_D": 0.01, "highest_filled_level_eV": -4.47, "orbital_gap_eV": 3.16, "zero_point_energy_kJ_per_mol": 324.6, "entropy_at_298_K_J_per_mol_K": 483, "strongest_harmonic_infrared_bands_[cm⁻¹,km/mol]": [[174, 31], [493, 152], [1222, 1393], [3010, 346], [3079, 203]], "atoms_Å": "Hf 0.000 0.000 0.000; C -3.050 -1.047 0.682; O -1.767 -0.606 0.394; H -3.733 -0.807 -0.138; H -3.430 -0.573 1.593; H -3.061 -2.131 0.830; C 1.439 -0.848 -2.841; O 0.834 -0.495 -1.644; H 0.697 -1.205 -3.563; H 2.171 -1.646 -2.682; H 1.959 0.009 -3.280; C 1.607 1.897 2.164; O 0.934 1.097 1.252; H 0.916 2.586 2.661; H 2.382 2.488 1.666; H 2.087 1.282 2.932"}}, {"species": "OH", "name": "hydroxyl radical", "formula": "HO", "smiles": "[OH]", "spin": "doublet", "⟨S²⟩_in_ωB97M-V": 0.753}], "run_times": ["search over shapes, conformers and spins, with the learned potential OrbMol-v2, 3 runs (2 to 18 atoms): 14 to 110 s each on 4 vCPUs (AMD EPYC, Intel Xeon).", "PBE0-D3(BJ) relaxations and vibrations, in the DFT code, 2 runs (16 to 18 atoms): 213 to 288 s each on 8 vCPUs (AMD EPYC).", "single points in four functionals, with PBE0's charges and bond orders, in the DFT code, 2 runs (16 to 18 atoms): 90 to 140 s each on 8 vCPUs (AMD EPYC).", "PBE0-D3(BJ) relaxations and vibrations, in the DFT code (2 atoms): 5 s on 4 vCPUs (AMD EPYC).", "single points in four functionals, with PBE0's charges and bond orders, in the DFT code (2 atoms): 8 s on 4 vCPUs (AMD EPYC).", "PBE0 single points without and with spin–orbit coupling, in the DFT code, 2 runs (16 to 18 atoms): 9 to 48 s each on 8 vCPUs (AMD EPYC).", "CCSD(T) in a triple-zeta basis, and MP2 in a quadruple-zeta one, in the DFT code, 2 runs (16 to 18 atoms): 240 to 1,003 s each on 32 vCPUs (AMD EPYC).", "CCSD(T) in a triple-zeta basis, and MP2 in a quadruple-zeta one, in the DFT code, in which at least one calculation stopped for want of memory (16 atoms): 110 s on 16 vCPUs (AMD EPYC).", "PBE0 single points without and with spin–orbit coupling, in the DFT code (2 atoms): 4 s on 4 vCPUs (AMD EPYC).", "CCSD(T) in a triple-zeta basis, and MP2 in a quadruple-zeta one, in the DFT code (2 atoms): 3 s on 4 vCPUs (AMD EPYC).", "PBE0-D3(BJ) single points of the two unrelaxed fragments, in the DFT code (16 atoms): 13 s on 8 vCPUs (AMD EPYC)."]}